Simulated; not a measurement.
{"formula": "Ti2Fe2CoIrGa2", "space_group": "P-4m2", "property": "plasma frequency and Fermi velocity", "method": {"name": "r²SCAN", "program": "The DFT code and BoltzTraP2 26.3.1", "known_error": "In our tests on 28 metals, its plasma frequencies missed the measured ones by 13% in the median and were mostly too high, most of all in the magnets Fe and FeSn, at 1.7 and 2.6 times the measured."}, "notes": ["BoltzTraP2 interpolated the bands from 1177 irreducible k-points. The sums over the Fermi surface are at 300 K, without spin–orbit coupling. The plasma frequency is Drude's, unscreened. All electrons are taken to have one mean free path λ, which isn't calculated. Correlations that make electrons heavier are left out.", "These are the figures of the magnetic order that is given, and can change much with that order.", "The remaining notes are on the crystal's structure and ground state.", "r²SCAN puts the magnetic metals Cr, Fe and Co too low in energy beside many of their compounds, so one that has been made can seem unstable, most of all where that element is among its competing phases."], "caution": "Some of these results are doubtful; see the notes after them.", "values": {"plasma_frequency_eV": 0.67, "rms_fermi_velocity_1e5_m_per_s": 2.11, "resistivity_times_mean_free_path_1e-16_ohm_m2": 261, "lowest_plasma_frequency_eV": 0.64, "highest_plasma_frequency_eV": 0.69, "resistivity_times_mean_free_path_along_best_axis_1e-16_ohm_m2": 240, "resistivity_times_mean_free_path_along_worst_axis_1e-16_ohm_m2": 313}, "structure": {"cell": {"a": 4.144, "c": 5.874}, "sites": [["Ti", "2g", 0, 0.5, 0.2433], ["Fe", "1a", 0, 0, 0], ["Fe", "1c", 0.5, 0.5, 0.5], ["Co", "1b", 0.5, 0.5, 0], ["Ir", "1d", 0, 0, 0.5], ["Ga", "2g", 0, 0.5, 0.7595]], "relaxed_in": "r²SCAN", "starting_structure": "a calculated one from the Open Quantum Materials Database"}, "ground_state": {"method": "r²SCAN", "program": "dft", "energy_above_hull_meV_per_atom": 60, "magnetic_order": "antiferromagnetic"}, "notes_on_the_results": {"notes": ["The plasma frequency is 0.69 eV in the ab plane and 0.64 along c, with a root mean square of 0.67. On their own k-mesh, these sums have 0.049 states per eV and atom at the Fermi level.", "The resistivity times λ is 240 × 10⁻¹⁶ Ω m² in the ab plane and 313 along c, with a harmonic mean of 261.", "In this method it has few carriers, whose number rests on a slight overlap of the bands, so these figures are only rough.", "The remaining notes are on the crystal's structure and ground state.", "DFT often gives a metal weak moments that the real one lacks, so this one's may not be real."]}, "run_times": {"this_property": ["r²SCAN single point with band energies, 9 runs (16 atoms, 432 k-points, spin-polarised): from 75 s (bands at 74 k-points) to 2.6 min (bands at 392 k-points) on 16 vCPUs (AMD EPYC), summing to 18 min.", "BoltzTraP2, band interpolation and Boltzmann transport, 4 runs (16 atoms, 12 bands): from 3 s (74 irreducible k-points) to 9 s (1,177 irreducible k-points) on 4 vCPUs (Intel Xeon), summing to 19 s.", "Together these used 4.9 vCPU-hours."]}}